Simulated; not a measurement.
{"property": "capture of carriers at a defect's level", "host": "zinc-blende GaP", "formula": "GaP", "space_group": "F-43m", "defect": "Os on a site of Ga", "symbol": "Os_Ga", "level": "(0/-1)", "series": ["Capture at the levels of Os_Ga in zinc-blende GaP", "Capture at the (0/-1) level of Os_Ga in zinc-blende GaP, alone and with a neighbouring defect", "Capture at the (0/-1) level of defects on a site of Ga in zinc-blende GaP", "Capture at the (0/-1) level of Os on a cation's site, in several hosts"], "method": "Every value is calculated by DFT, and not measured, in our plane-wave PAW DFT code. Each is under its method's name: the screened hybrid HSE06; DD-r²SCAN, which is r²SCAN with a share of 1/ε∞ = 0.107 of unscreened exact exchange; the middle-range hybrid HISS; or plain r²SCAN, whose gap is too narrow. The cell has 216 sites, on r²SCAN's lattice, with one mean-value k-point and smooth cutoffs centred on 330 eV (HSE06 and HISS) and 540 eV (DD-r²SCAN and r²SCAN). Each charge's start came from a search of many sites, shapes and spins in r²SCAN and HSE06. HSE06 relaxed those starts. To find two states that a downhill path joins, one charge's structure is then given the other charge and relaxed. Each method relaxed both states at those spins, and followed each along the line through the minima, with closed shells kept unpolarised. Lower electronic states were searched for at both minima's structures, and not at the other points. The points take a looser SCF tolerance than the default, which moved a test's energy by under 0.2 meV. Where the carrier leaves its orbital on the defect, the difference of the two curves is extended as a straight line. Levels have Kumagai and Oba's correction (Phys. Rev. B 89, 195205), and count from that method's own band edges. The ions beyond the cell are added, as a second vibration that a point charge displaces, to the relaxation energies, Huang–Rhys factors, light, barriers and cross-sections. Cross-sections follow Alkauskas, Yan and Van de Walle (Phys. Rev. B 90, 075202), on each method's anharmonic curves. All take HSE06's electron–phonon coupling with the bands within 26 meV of the edge, uncorrected for the cell's charge, and a point charge's Sommerfeld factor at HSE06's harmonic mean mass. That analysis is by our own code. There is no spin–orbit coupling, dispersion term, vibrational entropy or narrowing of the gap by vibrations.", "lab_check": {"result": "This kind missed most of the marks that were set before it was compared with measurements. Only its levels passed. The figures are HSE06's, mostly for Si, Ge and GaN, and no gate oxide or silicon nitride was checked.", "levels": "Passed in HSE06 and DD-r²SCAN, and missed in the other two. 55 of 57 were found, and missed by 0.13 eV on average (10% of the gap), and by up to 0.67. DD-r²SCAN's missed by 0.13, HISS's by 0.18 and r²SCAN's by 0.28. Differences within a host missed by 0.14 eV, which is 90% of their mean size, though those over 0.2 eV had the right sign in 93% of pairs. The only three in oxides (Ga₂O₃ and ZnO) were all about 0.4 eV too shallow (34 to 71% of their depth). HSE06's gaps of GaN and AlN are 8% too narrow, and the other hybrids' 5 to 16% too wide. Oxides' gaps may be further off.", "relaxation_energies": "Missed. 20 were too large by 0.17 eV on average (53% of the measured mean), as an offset and not a factor, and the other hybrids' were larger still. In GaN about 0.07 eV of that comes from how the measured ones are defined. Changes within a host were good to 28%, and those over 0.1 eV had the right sign in 96% of pairs. Ten phonon energies were 37% too low, largely as they leave out the ions beyond the cell.", "light": "Missed. All 16 energies were too low, by 0.45 eV on average (17%; DD-r²SCAN's missed by 12% and HISS's by 11%) and by up to 1.3 in ZnO, though changes over 0.2 eV within a host all had the right sign. Ten widths in GaN were within 11% on average, but their order was unreliable.", "cross_sections": "Missed badly. 30 of 44 got a value. The 16 that release under three times their relaxation energy were off by a median factor of 10, and by up to 10⁵. The other 14 were off by a median factor of about 6,000, and by up to 10¹⁰ or more, nearly all too low, as were all 7 at attractive centres.", "barriers": "Missed. The cross-sections' own had a value for only 11, which missed by 0.02 eV on average, or as much as their size. Of the 16 classical barriers on the curves, 8 were under 0.1 eV, and the rest were 0.12 to 2.3 eV. So a high barrier or a small cross-section here doesn't show that the real capture is slow."}, "known_error": "A random sample, of 69 levels of 25 defects, was repeated in HSE06 in a cell about twice as large, at one k-point. In gaps over 2 eV the levels moved by 0.3% of the gap on average, the relaxation energies by 1.5% of their mean and the barriers by 5% of theirs. In narrower gaps those were 1.3%, 7% and 27%, the last mostly in a few cases. Cross-sections typically moved under twofold, but at worst by over 10⁵ (in Ge). By the later, fuller set of those repeats, about one in nine distances between the minima, and one in seven Huang–Rhys factors, moved by 10% or more. Searching 26 crossings in all coordinates changed their barriers by about 20% of their mean, and lowered 5 by over 0.1 eV. In a small cell, VASP's HSE06 repeated 172 sums of the two relaxation energies to 0.3% of their mean in the wider gaps, and to 0.5% in the narrower. In one more it ended in another electronic state, and was 55% higher. A barrier that rests on an extended curve is rough. Searching 47 defects again, with three times the random moves, found a state that was over 0.1 eV lower at 5 of their 154 stable charges (3%), all in oxides.", "definitions": "Q is the mass-weighted distance along the straight line from the higher charge's minimum (x = 0) to the lower's (x = 1). A charge's relaxation energy is its energy at the other's structure above its own minimum. Its phonon energy is from the cell's curvature along Q about that minimum, and its Huang–Rhys factor counts the phonons in its relaxation. A barrier on the curves is the least classical energy at which the two states meet, with the carrier at its band's edge. Tunnelling or a crossing off the line can make a real activation energy far lower, and a repulsive centre's field adds to it. Marcus's is (released − λ)²/4λ, for the mean relaxation energy λ, where the two are within twofold. A capture is inverted if it releases more than the final charge's relaxation energy. Light's energies are vertical ones, between the level and that band's edge. They're given where they lie in the gap and both charges keep the carrier on the defect, and don't show that it glows. A width is at half height, for a Gaussian. It takes one vibration along the line for all those in the cell, and so is narrower than they would give wherever soft and stiff ones both take part. A cross-section is for direct capture by many phonons alone, into one final structure, and is the coefficient over √(3kT/m), with the density-of-states mass. It leaves out capture through excited or hydrogen-like states, other vibrations, Auger capture and light, so a real one can be far larger. The carrier is taken to be in its band, though many oxides trap holes by themselves. A host's atom between the sites, with an empty site beside it, has sometimes just swung aside by about 1 Å, with its bonds whole. A small v is a vacancy.", "notes_with_values_in_HSE06_unless_they_name_another_method": ["Some of these results are doubtful; see the notes after them."], "band_gap_eV": {"HSE06": 2.26, "DD-r²SCAN": 2.35, "HISS": 2.54, "r²SCAN": 1.85}, "level_above_valence_band_eV": {"HSE06": 1.52, "DD-r²SCAN": 1.54, "HISS": 1.68, "r²SCAN": 1.29}, "distance_between_the_minima_u½Å": {"HSE06": 2.16, "DD-r²SCAN": 2.05, "HISS": 2.14, "r²SCAN": 1.97}, "longest_move_of_an_atom_Å": {"HSE06": 0.1, "DD-r²SCAN": 0.09, "HISS": 0.1, "r²SCAN": 0.09}, "part_of_each_relaxation_energy_from_ions_beyond_the_cell_eV": 0.02, "states": [{"charge": 0, "net_spin_μB": 1, "structure_in_HSE06": "One Os lies on a 4-fold site of Ga, with 4 P at 2.27 to 2.30 Å.", "relaxation_energy_eV": {"HSE06": 0.18, "DD-r²SCAN": 0.18, "HISS": 0.2, "r²SCAN": 0.16}, "phonon_energy_meV": {"HSE06": 17, "DD-r²SCAN": 17, "HISS": 18, "r²SCAN": 17}, "Huang_Rhys_factor": {"HSE06": 9.9, "DD-r²SCAN": 9.3, "HISS": 10.0, "r²SCAN": 8.4}}, {"charge": -1, "net_spin_μB": 2, "structure_in_HSE06": "One Os lies on a 4-fold site of Ga, with 4 P at 2.26 to 2.30 Å.", "relaxation_energy_eV": {"HSE06": 0.17, "DD-r²SCAN": 0.17, "HISS": 0.19, "r²SCAN": 0.16}, "phonon_energy_meV": {"HSE06": 17, "DD-r²SCAN": 17, "HISS": 18, "r²SCAN": 17}, "Huang_Rhys_factor": {"HSE06": 9.5, "DD-r²SCAN": 9.0, "HISS": 9.9, "r²SCAN": 8.2}}], "electron_capture": {"reaction": "Os_Ga(0) + e⁻ → Os_Ga(-1)", "centre": "neutral", "energy_released_eV": {"HSE06": 0.74, "DD-r²SCAN": 0.81, "HISS": 0.87, "r²SCAN": 0.56}, "barrier_rests_on_an_extended_curve_in": "HSE06, DD-r²SCAN, HISS and r²SCAN", "Marcus's_barrier_eV": {"HSE06": 0.45, "DD-r²SCAN": 0.59, "HISS": 0.58, "r²SCAN": 0.25}, "emitted_light_eV": {"HSE06": 0.57, "DD-r²SCAN": 0.64, "HISS": 0.67, "r²SCAN": 0.4}, "its_width_at_0_K_eV": {"HSE06": 0.14, "DD-r²SCAN": 0.14, "HISS": 0.15, "r²SCAN": 0.14}, "absorbed_light_that_frees_the_carrier_eV": {"HSE06": 0.92, "DD-r²SCAN": 0.99, "HISS": 1.06, "r²SCAN": 0.72}, "doubts_on_the_cross_section": "In HSE06 the capture releases over three times its relaxation energy, where one vibration gives far too little, and other routes usually take over. The coupling is that of one of several orbitals of nearly the same energy, so the carrier's own may differ.", "direct_multiphonon_cross_section_at_300_K_cm²": {"HSE06": 3.8e-21, "DD-r²SCAN": 1.8e-22, "HISS": 1.4e-22, "r²SCAN": 8.7e-19}, "its_range_among_the_hybrids_in_decades": 1.4, "in_HSE06": {"coupling_eV_per_u½Å": 0.0043, "coupling_taken_at": "Os_Ga(-1)", "Sommerfeld_factor_at_300_K": 1.0, "coefficient_at_300_K_cm³_per_s": 7.1e-14, "cross_section_cm²": {"150 K": 5.2e-23, "450 K": 7.1e-20}, "its_activation_energy_near_300_K_eV": 0.19}}, "hole_capture": {"reaction": "Os_Ga(-1) + h⁺ → Os_Ga(0)", "centre": "attractive", "energy_released_eV": {"HSE06": 1.52, "DD-r²SCAN": 1.54, "HISS": 1.68, "r²SCAN": 1.29}, "barrier_rests_on_an_extended_curve_in": "HSE06, DD-r²SCAN, HISS and r²SCAN", "barrier_on_the_curves_eV": {"HSE06": "over 2.5", "DD-r²SCAN": "over 2.5", "HISS": "over 2.5"}, "Marcus's_barrier_eV": {"HSE06": "over 2.5", "DD-r²SCAN": "over 2.5", "HISS": "over 2.5", "r²SCAN": 2.04}, "emitted_light_eV": {"HSE06": 1.34, "DD-r²SCAN": 1.37, "HISS": 1.48, "r²SCAN": 1.13}, "its_width_at_0_K_eV": {"HSE06": 0.15, "DD-r²SCAN": 0.15, "HISS": 0.15, "r²SCAN": 0.14}, "absorbed_light_that_frees_the_carrier_eV": {"HSE06": 1.69, "DD-r²SCAN": 1.71, "HISS": 1.87, "r²SCAN": 1.45}, "doubts_on_the_cross_section": "In HSE06 the capture releases over three times its relaxation energy, where one vibration gives far too little, and other routes usually take over. The coupling is that of one of several orbitals of nearly the same energy, so the carrier's own may differ. An attractive centre often captures much faster through its hydrogen-like states.", "direct_multiphonon_cross_section_at_300_K_cm²": {"HSE06": "under 1e-24", "DD-r²SCAN": "under 1e-24", "HISS": "under 1e-24", "r²SCAN": "under 1e-24"}, "in_HSE06": {"coupling_eV_per_u½Å": 0.01, "coupling_taken_at": "Os_Ga(0)", "Sommerfeld_factor_at_300_K": 6.8}}, "agreement_between_methods": {"the_level_lies": {"in the gap's upper half": "HSE06, DD-r²SCAN, HISS and r²SCAN"}, "the_lower_barrier_on_the_curves_is": {"the electron's": "HSE06, DD-r²SCAN, HISS and r²SCAN"}, "the_electron's_capture_is": {"inverted": "HSE06, DD-r²SCAN, HISS and r²SCAN"}, "the_hole's_capture_is": {"inverted": "HSE06, DD-r²SCAN, HISS and r²SCAN"}, "range_of_λ_among_the_hybrids_as_percent_of_its_mean": 11}, "atoms_in_HSE06": {"orbital_that_takes_the_carrier": "By Löwdin's projections at x = 0.5 and one k-point, which can make like atoms differ, it has 38% on Os1 (mostly d), 13% on P3 (mostly p) and 13% on P1 (mostly p), and 4% on the half of the atoms that is furthest from the defect.", "bonds_and_near_distances_that_change_most_Å_from_0_to_-1": ["Ga3–P1 2.396 → 2.341", "Ga4–P3 2.396 → 2.341", "Ga1–P4 2.369 → 2.343", "Ga2–P4 2.369 → 2.343", "Ga5–P3 2.369 → 2.343", "Ga6–P1 2.368 → 2.343"], "columns": "atom | place at x = 0, in Å from the defect's middle | move to x = 1, in Å | moments at x = 0 and 1, in μB | Bader charges likewise", "nearest_atoms": ["Os1 | 0.00 0.00 0.00 | 0.09 -0.01 0.01 | 0.46 0.94 | 0.09 0.04", "P1 | 1.36 -1.36 -1.20 | -0.01 -0.07 -0.06 | 0.04 0.11 | -0.68 -0.77", "P2 | -1.20 -1.36 1.36 | 0.00 0.04 -0.04 | 0.04 0.06 | -0.68 -0.66", "P3 | 1.36 1.20 1.36 | -0.01 0.06 0.07 | 0.04 0.11 | -0.68 -0.77", "P4 | -1.33 1.33 -1.33 | 0.01 -0.05 0.05 | 0.09 0.12 | -0.81 -0.78", "Ga1 | -2.69 -0.05 -2.69 | 0.02 0.02 0.02 | 0.01 0.04 | 0.96 0.95", "Ga2 | -2.69 2.69 0.05 | 0.02 -0.02 -0.02 | 0.01 0.04 | 0.96 0.95", "Ga3 | 0.05 -2.75 -2.64 | 0.02 -0.03 -0.04 | 0.01 0.04 | 0.94 0.95", "Ga4 | 0.05 2.64 2.75 | 0.02 0.04 0.03 | 0.01 0.04 | 0.94 0.95", "Ga5 | 2.78 -0.07 2.78 | -0.01 0.03 0.00 | 0.03 0.04 | 0.95 0.95", "Ga6 | 2.78 -2.78 0.07 | -0.01 0.00 -0.03 | 0.03 0.04 | 0.95 0.95"]}, "curves_in_HSE06": {"columns": "x | Q in u½Å | the cell's energy in eV above its own minimum, of Os_Ga(0) | of Os_Ga(-1). Brackets mark a point that the curve leaves out, as one charge's electrons are changing their state there or before it, and a dash one that wasn't obtained.", "points": ["-4.08 | -8.83 | 2.584 | –", "-2.98 | -6.45 | 1.396 | –", "-1.95 | -4.23 | 0.601 | –", "-0.94 | -2.04 | 0.140 | (0.370)", "0.00 | 0.00 | 0.000 | 0.151", "0.25 | 0.54 | 0.010 | 0.085", "0.50 | 1.08 | 0.039 | 0.038", "0.75 | 1.62 | 0.088 | 0.010", "1.00 | 2.16 | 0.158 | 0.000", "1.95 | 4.22 | (0.381) | 0.146", "2.92 | 6.31 | – | 0.609", "3.88 | 8.40 | – | 1.405", "4.89 | 10.58 | – | 2.601"]}, "host_crystal": {"primitive_cell_Å": ["2.7260 -2.7260 0.0000", "-2.7260 0.0000 -2.7260", "2.7260 2.7260 0.0000"], "supercell_matrix": [[-3, -6, -3], [-3, 0, 3], [-3, 0, -3]], "nearest_image_Å": 16.4, "means_over_directions_in_r²SCAN": {"optical_permittivity": 9.38, "static_permittivity": 11.4, "mean_longitudinal_optical_phonon_meV": 49}, "masses_of_one_band_and_valley_in_HSE06": {"electron": {"density_of_states": 0.38, "harmonic_mean": 0.3}, "hole": {"density_of_states": 0.66, "harmonic_mean": 0.23}}}, "notes_on_the_results": {"notes_with_values_in_HSE06_unless_they_name_another_method": ["In the search for starts Os_Ga(-1) had another spin within 0.1 eV, so its spin is undecided.", "In this host bonds that should be equal can come out slightly unequal. "]}, "run_times": ["HSE06 relaxation and search for lower electronic states in our DFT code, 3 runs (216 atoms): 43 to 59 s each on one H100.", "HSE06 in our DFT code: both charges' relaxations, the points of both curves, and the searches for lower electronic states (216 atoms): 415 s on one H100.", "HSE06 relaxation of the perfect supercell, and band edges in the primitive cell, in our DFT code (216 atoms): 15 s on one H200.", "HSE06 electron–phonon couplings with the band edges in our DFT code (216 atoms): 426 s on one H100.", "DD-r²SCAN in our DFT code: both charges' relaxations, the points of both curves, and the searches for lower electronic states (216 atoms): 847 s on one H100.", "DD-r²SCAN relaxation of the perfect supercell, and band edges in the primitive cell, in our DFT code (216 atoms): 19 s on one H200.", "HISS in our DFT code: both charges' relaxations, the points of both curves, and the searches for lower electronic states (216 atoms): 534 s on one H100.", "HISS relaxation of the perfect supercell, and band edges in the primitive cell, in our DFT code (216 atoms): 50 s on one H200.", "r²SCAN in our DFT code: both charges' relaxations, the points of both curves, and the searches for lower electronic states (216 atoms): 4,877 s on 32 vCPUs (AMD EPYC 9755).", "r²SCAN relaxation of the perfect supercell, and band edges in the primitive cell, in our DFT code (216 atoms): 44 s on 32 vCPUs (AMD EPYC)."]}